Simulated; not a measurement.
{"formula": "Na2LiTaS4", "space_group": "P-42m", "property": "effective masses", "method": {"name": "r²SCAN+rVV10 without spin–orbit coupling or phonons, as the bare bands' conductivity masses, averaged over each edge's carriers at 300 K", "program": "The DFT code and BoltzTraP2 26.3.1", "known_error": "We have no test on bands as narrow as its holes', whose masses depend strongly on the functional, and whose real carriers often hop as small polarons, while in our tests the electrons' masses of 12 semiconductors were 8% off HSE06's."}, "notes": ["A carrier's mass is the harmonic mean over directions.", "The distance to the next band is the least at one k-point, among the states within 0.1 eV of the edge.", "The remaining notes are on the crystal's structure and ground state.", "The gap in r²SCAN+rVV10 is typically 20 to 30% too narrow, by our tests."], "structure": {"cell": {"a": 6.82, "c": 6.043}, "sites": [["Na", "2e", 0.5, 0, 0], ["Li", "1b", 0.5, 0.5, 0.5], ["Ta", "1d", 0.5, 0.5, 0], ["S", "4n", 0.3099, 0.3099, 0.223]], "relaxed_in": "r²SCAN+rVV10", "starting_structure": "a calculated one from the Open Quantum Materials Database"}, "values": {"electron_mass_mₑ": 2.1, "electron_masses_by_direction_mₑ": {"in the ab plane": 2.8, "along c": 1.4}, "electron_density_of_states_mass_mₑ": 2.2, "effective_density_of_conduction_states_at_300_K_per_cm3": 8.3e+19, "conduction_bottom_at": "Γ", "distance_to_the_next_conduction_band_eV": 0.01, "hole_mass_mₑ": 3.9, "hole_masses_by_direction_mₑ": {"in the ab plane": 7.5, "along c": 2.0}, "hole_density_of_states_mass_mₑ": 5.5, "effective_density_of_valence_states_at_300_K_per_cm3": 3.2e+20, "valence_top_at": "M", "distance_to_the_next_valence_band_eV": 0.0}, "ground_state": {"method": "r²SCAN+rVV10", "program": "dft", "energy_above_hull_meV_per_atom": 106, "magnetic_order": "none"}, "run_times": {"this_property": ["r²SCAN+rVV10 single point with band energies (8 atoms, 36 k-points, bands at 30 k-points): 15 s on 4 vCPUs (Intel Xeon).", "r²SCAN+rVV10 single point with band energies, 4 runs (8 atoms, 36 k-points): from 8 s (bands at 166 k-points) to 20 s (bands at 320 k-points) on 16 vCPUs (Intel Xeon), summing to 61 s.", "BoltzTraP2, band interpolation and Boltzmann transport (8 atoms, 5 bands, 410 irreducible k-points): 4 s on 4 vCPUs (Intel Xeon).", "Together these used 18 vCPU-minutes."]}}